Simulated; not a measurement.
{"formula": "Sc2Pd3Si", "space_group": "P6_3/mmc", "property": "electric field gradients and quadrupole couplings", "method": {"name": "r²SCAN", "program": "our DFT code", "known_error": "In our tests on 74 crystals, 83 quadrupole couplings of various elements lay typically 10% from the measured ones, and within 25% four times in five, though small ones can be far off."}, "notes": ["The gradients are for atoms at rest. Vzz is the tensor's principal value of largest size. A coupling is the size of eQVzz/h, for the isotope's tabulated quadrupole moment Q (Stone, IAEA, INDC(NDS)-0833, 2021).", "The gradient at Pd is what is left of large parts that cancel. In our repeats of gradients over 0.3 × 10²¹ V/m² that passed our other checks, our DFT code's and VASP's sizes differed by over a quarter at 3 of 36 sites of Pd and 12 of 55 of Pt."], "caution": "Some of these results are doubtful; see the notes after them.", "structure": {"cell": {"a": 5.348, "c": 7.96}, "sites": [["Sc", "4f", "1/3", "2/3", 0.0552], ["Pd", "6h", 0.8324, 0.6648, 0.25], ["Si", "2a", 0, 0, 0]], "relaxed_in": "r²SCAN", "starting_structure": "a calculated one from the Alexandria database"}, "values": {"sites": {"Sc": {"Vzz_1e21_V_per_m2": -0.98, "asymmetry": 0.0, "Vzz_axis": "along c (towards a neighbouring Sc)", "isotope": "45Sc", "quadrupole_coupling_size_MHz": 5.19, "highest_NQR_line_MHz": 1.11}, "Pd": {"Vzz_1e21_V_per_m2": -6.65, "asymmetry": 0.21, "isotope": "105Pd", "quadrupole_coupling_size_MHz": 106, "highest_NQR_line_MHz": 31.6}, "Si": {"Vzz_1e21_V_per_m2": -0.97, "asymmetry": 0.0}}}, "ground_state": {"method": "r²SCAN", "program": "our DFT code", "energy_above_hull_meV_per_atom": 80, "magnetic_order": "none"}, "notes_on_the_results": {"notes": ["At Pd and Si, a coarser mesh of k-points may change the gradient by up to a quarter, or by 0.04 × 10²¹ V/m² where it is small."]}, "run_times": {"this_property": ["Our DFT code, r²SCAN single point with electric field gradients (12 atoms, 1,152 k-points): 6 s on 16 vCPUs (AMD EPYC).", "Our DFT code, r²SCAN single point with electric field gradients (12 atoms, 567 k-points): 12 s on 4 vCPUs (Intel Xeon).", "Together these used 2.4 vCPU-minutes."]}}